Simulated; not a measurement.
{"formula": "Hf2N2S", "space_group": "Immm", "property": "Raman spectrum", "method": {"name": "harmonic modes at Γ, from force constants, Born charges and Raman tensors by perturbation theory in r²SCAN, with Placzek's formula for a powder's areas at 532 nm and 300 K, off resonance", "program": "The DFT code, with our own scripts for the modes, their symmetries and their areas", "known_error": "In our tests on 40 insulators, half of 110 measured Raman lines were met within 1.4%, and nine in ten within 7%; the line of largest area was the one that is measured strongest in 8 of 10 crystals (whose spectra we took from memory), and no efficiency was set against a measured one."}, "notes": ["Strongest means of largest area. Widths aren't calculated, and a narrow line may stand taller.", "Only a few kinds of bond are examined in naming a mode's motion, so it may also stretch others.", "The values leave out spin–orbit coupling.", "The remaining notes are on the crystal's structure and ground state.", "A real form can lie above another if it is made at high pressure or temperature. DFT can also misrank two forms, as r²SCAN puts rutile above anatase, and hcp Co above bcc.", "The gap in r²SCAN is typically 20 to 30% too narrow, by our tests."], "caution": "Some of these results are doubtful; see the notes after them.", "structure": {"cell": {"a": 3.504, "b": 4.13, "c": 11.454}, "sites": [["Hf", "4i", 0, 0, 0.174], ["N", "4j", 0.5, 0, 0.2786], ["S", "2b", 0, 0.5, 0.5]], "relaxed_in": "r²SCAN", "starting_structure": "a calculated one from the Materials Project"}, "values": {"lines_allowed_by_symmetry": 6, "strongest_line_cm-1": 466, "strongest_line_percent_of_area": 54, "strongest_line_efficiency_1e-9_per_cm_per_sr": 1000, "total_efficiency_1e-9_per_cm_per_sr": 1900, "lines": [{"frequency_cm-1": 131, "symmetry": "B2g", "area_percent_of_strongest": "<1", "kinetic_energy_and_motion": "Hf 100%"}, {"frequency_cm-1": 149, "symmetry": "B3g", "area_percent_of_strongest": 45, "kinetic_energy_and_motion": "Hf 100%"}, {"frequency_cm-1": 208, "symmetry": "Ag", "area_percent_of_strongest": 4, "kinetic_energy_and_motion": "Hf 100%"}, {"frequency_cm-1": 466, "symmetry": "Ag", "area_percent_of_strongest": 100, "kinetic_energy_and_motion": "N 100%"}, {"frequency_cm-1": 630, "symmetry": "B2g", "area_percent_of_strongest": 6, "kinetic_energy_and_motion": "N 100%; stretches Hf–N"}, {"frequency_cm-1": 680, "symmetry": "B3g", "area_percent_of_strongest": 30, "kinetic_energy_and_motion": "N 100%; stretches Hf–N"}], "optical_modes_by_where_symmetry_allows_them": {"Raman": "2Ag + 2B2g + 2B3g", "infrared": "2B1u + 2B2u + 2B3u"}, "mean_electronic_permittivity": 7.09}, "ground_state": {"method": "r²SCAN", "program": "dft", "energy_above_hull_meV_per_atom": 44, "magnetic_order": "none"}, "notes_on_the_results": {"notes": ["In the vibration at 466 cm⁻¹, with the largest move of an atom taken as 0.1 Å, the first-order changes of length include −0.02 to +0.06 Å for Hf–N (2.12 to 2.14 Å long).", "With a least direct gap of only 2.48 eV in r²SCAN, the Raman strengths are rough, and in our test a gap of 1.2 eV gave ZnO the wrong strongest line. They grow fast as a gap narrows, so any error in the gap shows in them, and a laser of 2.33 eV that is near the real gap, or above it, gives other strengths, by resonance.", "A separate calculation of its harmonic spectrum, by frozen waves, found no imaginary mode at its own wavevectors.", "The remaining notes are on the crystal's structure and ground state.", "The crystal lies 44 meV per atom above another structure of this formula, one built by analogy with a form of Zr₂N₂S, in space group P6_3/mmc."]}, "run_times": {"this_property": ["r²SCAN DFPT Γ-point phonons, permittivity and Born charges with their ground state (5 atoms, 200 k-points, further k-points of its own for the field's response): 25 s on 16 vCPUs (AMD EPYC).", "r²SCAN DFPT Raman tensors and χ⁽²⁾ with their ground state (5 atoms, 7×7×7 k-mesh, 10×10×10 k-mesh for the density and further k-points of its own for the field's response): 88 s on 16 vCPUs (Intel Xeon).", "Together these used 30 vCPU-minutes."]}}